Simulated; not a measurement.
{"formula": "C9H19AlN2", "space_group": "Pmmn", "property": "Bader charges", "method": {"name": "r²SCAN+rVV10, with Bader's analysis of the density", "program": "our DFT code", "known_error": "In our tests on over 100 crystals, our DFT code's and VASP's mean charges of an element differed by 0.01 e in the median, and by about 0.3 e at most, in perchlorates, where our DFT code's match a calculation with all the electrons."}, "notes": ["Sites are numbered by element in the order of the structure's list, and are given only where an element's atoms differ by 0.05 e or more.", "A Bader charge is not an oxidation state: in a salt it's usually smaller, and in an alloy it also counts how the atoms share the space.", "Our own script averages the atoms' charges, and gives any maximum of the density on a bond between two like atoms of a non-metal or metalloid to those atoms.", "The remaining notes are on the crystal's structure and ground state.", "In a crystal of molecules, the gap in r²SCAN+rVV10 was typically 35 to 45% narrower than by G₀W₀ in our tests."], "values": {"mean_charges_e": {"N": -1.49, "H": 0.02, "Al": 2.43, "C": 0.02}, "charges_of_unlike_sites_e": {"H1": 0.05, "H2": 0.04, "H3": 0.03, "H4": -0.01, "H5": -0.02, "H6": 0.05, "H7": 0.03, "C1": -0.05, "C2": 0.57, "C3": -0.04, "C4": 0.32, "C5": -0.73}, "mean_basin_volumes_Å3": {"N": 13.8, "H": 6.8, "Al": 4.4, "C": 10.8}}, "structure": {"origin_choice": 2, "cell": {"a": 7.3, "b": 9.036, "c": 7.87}, "sites": [["N", "4e", 0.25, 0.0939, 0.1377], ["H", "2a", 0.25, 0.25, 0.7531], ["H", "4e", 0.25, 0.0072, 0.7242], ["H", "4e", 0.25, 0.5491, 0.3466], ["H", "4f", 0.6022, 0.25, 0.3739], ["H", "8g", 0.0256, 0.1533, 0.5266], ["H", "8g", 0.1296, 0.5924, 0.8825], ["H", "8g", 0.1284, 0.6182, 0.1703], ["Al", "2a", 0.25, 0.25, 0.2997], ["C", "2a", 0.25, 0.25, 0.8904], ["C", "4e", 0.25, 0.1109, 0.9698], ["C", "4e", 0.25, 0.5234, 0.8579], ["C", "4e", 0.25, 0.5553, 0.2082], ["C", "4f", 0.0279, 0.25, 0.4423]], "relaxed_in": "r²SCAN+rVV10", "starting_structure": "a measured one from the Crystallography Open Database"}, "ground_state": {"method": "r²SCAN+rVV10", "program": "our DFT code", "energy_above_hull_meV_per_atom": 139, "magnetic_order": "none"}, "notes_on_the_results": {"notes": ["The remaining notes are on the crystal's structure and ground state.", "Its volume ends 9% smaller than in the measured structure from which it began. The calculation leaves out thermal and zero-point expansion."]}, "run_times": {"this_property": ["Our DFT code, r²SCAN+rVV10 single point with Bader charges (62 atoms, 80 k-points): 21 s on 16 vCPUs (AMD EPYC)."]}}